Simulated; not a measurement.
{"formula": "ScPd2Au2", "space_group": "C2/m", "property": "orbital make-up of the electronic states", "method": {"name": "r²SCAN, with Löwdin's projections of the states", "program": "our DFT code", "known_error": "In our tests on 61 crystals, our DFT code and VASP agreed within 0.05 eV on a centre and 1 point on a share nine times in ten, but another choice of orbitals often changes a share by 10 to 60% of itself, and typically moves a centre by 0.1 eV, or by 0.3 for an early metal's d and 0.7 for a metal's p."}, "notes": ["Our DFT code projects the states on free atoms' orbitals, made orthogonal by Löwdin's method, and our own script averages over energy, so counts and shares are approximate.", "A shell's centre is the mean energy of the middle 80% of its filled states, over all its element's atoms, and its marks are the means around their 10% and 90% points. Its count includes its share of the bonds, so a formally empty shell has one too.", "Energies are from the Fermi level, and states are counted down to −12 eV, or −17 for Sc 3d. A shell may have gaps between its marks, so its centre is a mean and needn't be a level. Weight in a distant band can pull a mark far out, and the centre too.", "Densities of states are of both spins, and are converged to about 5%, except beside narrow peaks and in dips. Those at the Fermi level are averaged over about 0.1 eV, so beside a steep edge they take in its tail.", "The rest of the states lies in shells that aren't named, such as most elements' outer s, or in no orbital, as between the atoms. Most metals' empty p shells aren't projected on, so their neighbours' counts and shares take in part of that weight.", "The d shell of Sc is wide enough to take in part of the neighbours' states, so its weight in the filled states and at the Fermi level can be too high.", "These states are calculated without spin–orbit coupling, which would split Au 5d."], "values": {"filled_shells": {"Sc 3d": {"electrons_per_atom": 1.7, "centre_eV": -2.76, "lower_mark_eV": -5.7, "upper_mark_eV": -0.3}, "Pd 4d": {"electrons_per_atom": 9.4, "centre_eV": -2.61, "lower_mark_eV": -4.9, "upper_mark_eV": -1.2}, "Au 5d": {"electrons_per_atom": 9.7, "centre_eV": -4.62, "lower_mark_eV": -5.9, "upper_mark_eV": -2.3}}, "states_at_the_fermi_level_per_eV_per_atom": 0.45, "mean_states_per_eV_per_atom_in_ranges_from_the_fermi_level": {"−1.5 to 0 eV": 0.7, "−0.3 to 0 eV": 0.45, "0 to 0.3 eV": 0.47, "0 to 1.5 eV": 0.35}, "shares_at_the_fermi_level_percent": {"Sc 3d": 33, "Pd 4d": 21, "Au 5d": 8, "the rest": 38}, "states_at_the_fermi_level_per_eV_per_atom_of_its_element": {"Sc 3d": 0.75, "Pd 4d": 0.24, "Au 5d": 0.085}}, "structure": {"cell": {"a": 9.151, "b": 4.012, "c": 9.123, "beta": 90.39}, "sites": [["Sc", "4i", 0.2433, 0, 0.2446], ["Pd", "4i", 0.3518, 0, 0.9482], ["Pd", "4i", 0.4516, 0, 0.6512], ["Au", "4i", 0.0544, 0, 0.8527], ["Au", "4i", 0.1492, 0, 0.5492]], "relaxed_in": "r²SCAN", "starting_structure": "a calculated one from the Alexandria database"}, "ground_state": {"method": "r²SCAN", "program": "our DFT code", "energy_above_hull_meV_per_atom": 49, "magnetic_order": "none"}, "notes_on_the_results": {"notes": ["Within 1.5 eV of the Fermi level the density of states, per eV and atom and averaged over about 0.1 eV, is highest (1.31) at the lower end of that range. Within 1.5 eV of the Fermi level it is lowest (0.19) at the upper end of that range."]}, "run_times": {"this_property": ["Our DFT code, r²SCAN single point with density of states (10 atoms, 400 k-points, 2,592-point k-mesh for the density of states): 35 s on 16 vCPUs (AMD EPYC)."]}}